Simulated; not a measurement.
{"formula": "CaY3Ti4O12", "space_group": "P1", "property": "surface energy and band edges", "of": {"face": "(0 0 1)", "terminations": ["CaYO2, with 2 O at 1.48 Å beneath it as cut", "2 O, with 2 Ti at 0.36 Å and 2 O at 0.79 Å beneath it as cut"]}, "method": {"name": "r²SCAN+U (U = 1.4 eV on Ti) on a slab", "program": "dft"}, "notes": ["The cut breaks 9.9 Ca–O (2.33 to 2.71 Å), 9.9 Y–O (2.26 to 2.66 Å) and 6.6 Ti–O (2.07 Å) bonds per nm², for the two new faces together.", "The slab's two sides differ, so its energy and stress are their means, and any pair of numbers is in the order of the terminations.", "With a U, the d or f electrons at a face may have several states, and no other was sought.", "The slab is bare and stoichiometric. A learned potential (PET-OMat) chose its cut.", "The remaining notes are on the crystal's structure and ground state.", "r²SCAN+U can choose the wrong magnetic order, or give one to a crystal that really has none.", "A U can give moments to a compound with one d electron that really has none, as it does the metal SrVO₃, and VO₂, whose ions really pair.", "With a U, an order of the d orbitals can distort a crystal far more than it really does."], "caution": "Some of these results are doubtful; see the notes after them.", "values": {"mean_surface_energy_J_per_m2": null, "ionisation_energy_eV": null, "electron_affinity_eV": null}, "structure": {"cell": {"a": 5.355, "b": 5.631, "c": 7.667, "alpha": 89.85, "beta": 89.94, "gamma": 89.98}, "sites": [["Ca", "1a", 0, 0, 0], ["Y", "1a", 0.4662, 0.5074, 0.9986], ["Y", "1a", 0.5052, 0.3702, 0.5043], ["Y", "1a", 0.968, 0.8672, 0.5053], ["Ti", "1a", 0.4833, 0.9393, 0.7532], ["Ti", "1a", 0.4843, 0.9397, 0.249], ["Ti", "1a", 0.9883, 0.4352, 0.7537], ["Ti", "1a", 0.9877, 0.4359, 0.2501], ["O", "1a", 0.0998, 0.4756, 0.4961], ["O", "1a", 0.1874, 0.7451, 0.8003], ["O", "1a", 0.1966, 0.7422, 0.1983], ["O", "1a", 0.2998, 0.2571, 0.7993], ["O", "1a", 0.3094, 0.2428, 0.1979], ["O", "1a", 0.3671, 0.9809, 0.495], ["O", "1a", 0.5866, 0.8998, 0.0111], ["O", "1a", 0.6792, 0.6468, 0.3174], ["O", "1a", 0.6844, 0.6281, 0.6989], ["O", "1a", 0.7817, 0.1301, 0.3178], ["O", "1a", 0.7869, 0.1276, 0.6937], ["O", "1a", 0.8704, 0.4063, 0.0095]], "relaxed_in": "r²SCAN+U (U = 1.4 eV on Ti)", "starting_structure": "a calculated one from the Materials Project", "slab": {"atoms": 60, "thickness_A": 23.0, "surface_cell": {"a": 5.36, "b": 5.63, "gamma": 90.0}}}, "ground_state": {"method": "r²SCAN+U", "program": "dft", "energy_above_hull_meV_per_atom": 0, "magnetic_order": "ferrimagnetic", "kind_of_order_is_decided_in_this_method": false}, "notes_on_the_results": {"notes": ["Those differ slightly, which adds to the error of any difference between the runs, and can by itself fail a check.", "As cut, the slab has an electric field inside, from a polar cut or from charge that passes between its sides, and it wasn't relaxed. Another termination of this face needn't have one. Such a field tilts a slab's levels, and makes its energy depend on its thickness. So its figures are unreliable, and none is given as a value.", "The remaining notes are on the crystal's structure and ground state.", "The crystal's relaxation began in space group Pm with 20 atoms in the primitive cell, and didn't keep that symmetry.", "Against the structure on which the magnetic orders were first compared, the lowest one's relaxation shifts atoms by up to 0.09 Å."], "on_the_method": {"known_error": "None applies, since it gives no value."}}, "run_times": {"this_property": ["The learned potential PET-OMat, first guess at the structure, which DFT may not use (20 atoms): 8 s on 4 vCPUs (AMD EPYC).", "The learned potential PET-OMat, screening and relaxations of candidate slabs, 5 runs: from 66 s (at most 96 atoms, 1 face) to 7.3 min (at most 96 atoms, 15 faces) on 16 vCPUs, summing to 15 min.", "r²SCAN+U single point, 22 runs (spin-polarised): from 41 s (20 atoms, 144 k-points) to 61 min (60 atoms, 110 k-points, cell with vacuum) on 16 vCPUs, summing to 4.2 h.", "r²SCAN+U relaxation in a fixed cell, 6 runs (spin-polarised): from 76 s (20 atoms, 140 k-points, 8 steps) to 9.9 min (60 atoms, 35 k-points, cell with vacuum, 6 steps) on 16 vCPUs, summing to 36 min.", "r²SCAN+U relaxation in a fixed cell, with its SCF unconverged (60 atoms, 20 k-points, spin-polarised, cell with vacuum): 29 min on 16 vCPUs (Intel Xeon).", "r²SCAN+U relaxation in a fixed cell (60 atoms, 20 k-points, spin-polarised, cell with vacuum, 10 steps): 2.3 h on 32 vCPUs (Intel Xeon).", "r²SCAN+U relaxation in a fixed cell (60 atoms, 49 k-points, spin-polarised, cell with vacuum, 2 steps): 64 min on 16 vCPUs (Intel Xeon).", "r²SCAN+U single point, 3 runs (60 atoms, spin-polarised, cell with vacuum): from 49 min to 58 min (both of those: 80 k-points) on 32 vCPUs (Intel Xeon), summing to 2.6 h.", "r²SCAN+U single point, 2 runs (60 atoms, 20 k-points, spin-polarised, cell with vacuum): 23 to 34 min each on 16 vCPUs (Intel Xeon).", "HSE06 single point with band energies (20 atoms, 32 k-points, bands at 3 k-points, spin-polarised): 2.5 min on 16 vCPUs (AMD EPYC).", "r²SCAN+U single point with band energies, 2 runs (20 atoms, bands at 1 k-point, spin-polarised): 21 s (32 k-points) and 39 s (80 k-points) on 16 vCPUs (Intel Xeon).", "HSE06 single point, 2 runs (40 atoms, spin-polarised, cell with vacuum): 1.8 h (12 k-points) and 5.2 h (16 k-points) on 16 vCPUs (Intel Xeon).", "Together these used 390 vCPU-hours.", "These runs were for 8 cuts of its faces together."]}}